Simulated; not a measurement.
{"material": "amorphous SiO₂/largely crystalline HfO₂ with an oxide layer of 50% Na and 50% Tc, at 10.9×10¹⁴ cations/cm²", "family": "thinner and thicker dipole layers between amorphous silica and largely crystalline hafnia", "design": {"dopant": "Na", "codopant": "Tc", "share": 50, "cations": 12}, "added_cations_1e14_per_cm2": {"Na": 5.44, "Tc": 5.44}, "method": "Learned potentials made this structure. NEP89 quenched the two films, and PET-MAD relaxed them, and then, with every mass set to 25 u, melted the middle of the stack at 5000 K, held it at 3200 K for 4.5 ps, cooled it to 1400 K in 9 ps and then to 100 K, and relaxed it. r²SCAN at 500 eV (PAW, Γ point, dipole correction) then relaxed it for up to 12 steps, towards 0.12 eV/Å. Atoms tagged 0 stayed where the potentials put them, and those tagged 2 moved as one body. The undoped stacks' and crystalline oxides' values were calculated beforehand in the DFT code, with the same PAW files. A threshold shift is the vacuum step of a blank, which is the same stack with a layer of HfO₂, less this stack's. In trials with Tc alone, at eight cations a cell, no chain of bonds joined the silica to the hafnia in 8 of 11 cells. The shift of such a cell is that of two separate faces with the oxide between them, and not of a bonded gate stack. The blank's layer has as many cations as this one. What HSE06 adds to the blank is taken from a blank with eight. No cell was tested for whether bonds still join the silica to the hafnia.", "check_against_measurements": "At this dose the method failed its check. With La, Al and Y, mean shifts from the blank were 0.37 V off, where predicting no shift gives 0.29, though the three came out in the measured order. From the stack with no layer, which wasn't the check's zero, they were 0.20 V off. The measured values were interpolated or scaled from other doses, and the other elements and quantities are unchecked at this one. No measured shift was compared for Na. No measured shift was compared for Tc.", "limits": "There is no silicon channel, gate metal or fixed charge, and the layer was put at the interface by hand. The potentials have no explicit long-range electrostatics. PET-MAD's energies favour large dipoles more than r²SCAN's do, so it probably exaggerates differences between layers. The slab's free faces can set its gap. The melt's height is fixed by an assumed volume for each oxide, which the added thickness mostly repeats.", "note": "This is one small glass. Its step scatters from glass to glass by 0.6 to 1.2 V, depending on the layer, so only the mean of many is a prediction. A state's shares are as the DFT code divides it among the atoms, and another division would give other shares.", "zero_of_the_shifts": "The blank only adds HfO₂ to HfO₂, which should shift nothing, yet its vacuum step lies 0.41 ± 0.05 V from that of the stack with no layer, for an unknown cause. So the zero of these shifts is unsure by about that much, and those from the blank were mostly more negative than the measured ones.", "left_out_of_the_mean_because": "the gap was under 0.2 eV", "r2SCAN": {"vacuum_step_hafnia_less_silica_eV": 0.299, "slab_gap_eV": 0.022, "highest_filled_state_shares": {"Si": 0.0, "O": 0.96, "Hf": 0.04, "Tc": 0.0, "Na": 0.0}, "lowest_empty_state_shares": {"Si": 0.01, "O": 0.46, "Hf": 0.0, "Tc": 0.52, "Na": 0.01}, "threshold_shift_V": -1.648, "largest_force_left_eV_per_angstrom": 1.433, "dopants": {"Na": {"effective_coordination_number": 4.65, "oxygen_bond_angstrom": 2.412, "share_of_its_oxygens_on_Si": 0.25, "share_of_its_oxygens_on_Hf": 0.29}, "Tc": {"effective_coordination_number": 3.95, "oxygen_bond_angstrom": 1.725, "share_of_its_oxygens_on_Si": 0.27, "share_of_its_oxygens_on_Hf": 0.12}}, "Si_O_Si_bridges": 43, "oxygens_on_one_Si": 11, "O_O_bonds": 0}, "structure_from_the_learned_potentials": {"cell_angstrom": [10.5, 10.5, 32.0], "elements": "Si O Si Si Si O O O O Si O O Si O O O O O Si O O Si O O Si Si O Si O Si O O O O Si O O Si O Si O O O Si Si O Si Si Si O Si O O O Si O O O O O O O O Si O O O O O Si O O O Hf Hf Hf Hf Hf Hf O Hf O Hf O O O O O Hf Hf O O O O Hf O O O Hf O O O O O Hf O O O O Hf Hf Hf Hf O O O O O O O O Hf O Hf O O O Hf O O O O Hf O O O O Hf O Hf O O Hf O O O O O O O Tc Na O O O O O O O O Tc Tc Na O Na O Tc O O O O O Tc Na Na Tc O O Na O", "tags": "111101100011101111100011001001100010010001111001001111000110010000110111121221211111212122211222211112121211212212112211112112211122112222221222111111111111111111111111111111111111", "positions_angstrom": [[8.125, 9.052, 11.92], [7.049, 9.777, 12.921], [4.924, 8.528, 10.41], [2.386, 7.392, 9.439], [8.864, 7.868, 6.286], [5.619, 7.992, 11.779], [1.55, 6.351, 10.322], [5.533, 2.681, 6.623], [7.373, 4.471, 5.983], [2.384, 2.802, 8.839], [6.252, 7.492, 14.728], [9.178, 3.988, 10.214], [4.66, 4.799, 11.708], [10.433, 10.126, 8.514], [5.017, 10.138, 10.364], [8.764, 1.196, 9.724], [8.019, 8.638, 10.34], [3.222, 1.636, 9.623], [7.465, 7.594, 9.207], [9.747, 3.645, 5.335], [7.304, 3.575, 8.428], [9.928, 2.061, 5.715], [7.426, 5.406, 13.393], [0.732, 8.85, 17.901], [4.35, 5.27, 8.743], [6.373, 3.944, 7.134], [8.299, 7.624, 12.68], [0.784, 9.171, 7.502], [3.167, 4.187, 8.624], [1.771, 5.649, 11.807], [0.514, 4.606, 11.933], [6.188, 0.344, 5.605], [8.029, 0.079, 7.45], [1.421, 7.861, 8.188], [0.05, 3.483, 10.886], [2.064, 2.247, 7.376], [4.922, 0.519, 7.957], [6.06, 2.139, 11.679], [10.311, 8.581, 6.365], [8.949, 4.845, 6.116], [3.718, 6.763, 8.823], [9.724, 7.538, 15.755], [3.252, 8.412, 10.425], [8.442, 4.638, 8.961], [4.682, 0.939, 9.49], [1.906, 10.106, 6.819], [2.13, 1.106, 6.242], [8.982, 1.21, 11.327], [5.07, 1.144, 6.457], [5.334, 5.141, 7.475], [6.075, 0.246, 13.738], [5.87, 7.929, 9.204], [5.705, 2.035, 10.115], [7.786, 6.026, 9.52], [7.746, 10.481, 5.844], [3.649, 1.097, 5.659], [9.071, 6.394, 5.611], [5.123, 5.081, 10.177], [3.065, 4.621, 11.706], [9.815, 1.931, 7.344], [0.899, 1.515, 5.244], [6.587, 1.433, 17.339], [9.45, 4.824, 7.673], [9.256, 0.728, 8.283], [8.181, 7.773, 7.771], [7.981, 8.925, 5.405], [1.734, 6.687, 12.963], [10.233, 2.133, 11.72], [8.751, 1.072, 5.127], [8.818, 5.239, 19.811], [8.701, 9.681, 17.011], [1.08, 3.127, 9.706], [5.49, 5.954, 18.921], [6.966, 9.22, 26.444], [9.25, 10.468, 21.762], [8.716, 6.636, 25.345], [5.214, 1.385, 25.342], [3.627, 7.323, 22.104], [5.214, 6.634, 25.346], [3.788, 9.464, 22.417], [6.987, 5.517, 22.773], [9.278, 9.426, 19.949], [6.954, 2.334, 22.699], [3.756, 5.646, 15.738], [1.713, 0.015, 26.813], [0.625, 9.737, 21.911], [10.469, 5.228, 24.866], [4.345, 2.158, 16.016], [10.465, 9.223, 26.444], [1.714, 6.635, 25.349], [10.461, 10.477, 24.86], [2.093, 0.051, 20.013], [1.883, 6.897, 23.145], [3.463, 10.472, 24.858], [10.465, 3.971, 26.446], [6.966, 2.498, 25.054], [1.712, 2.821, 26.87], [5.39, 1.153, 23.204], [0.143, 6.054, 22.446], [5.642, 3.905, 22.588], [8.791, 6.5, 23.233], [8.716, 8.072, 26.872], [10.012, 1.704, 21.024], [5.214, 0.013, 26.815], [7.702, 7.987, 20.162], [10.466, 7.753, 25.054], [6.58, 8.607, 18.665], [5.514, 8.091, 20.933], [8.713, 0.014, 26.819], [2.444, 0.44, 21.931], [8.716, 1.385, 25.344], [3.465, 9.221, 26.443], [4.627, 8.822, 19.247], [1.714, 8.075, 26.873], [5.312, 6.656, 23.198], [4.515, 10.3, 17.415], [6.967, 10.471, 24.859], [3.464, 7.747, 25.057], [1.29, 4.242, 22.655], [7.638, 9.128, 21.941], [6.61, 4.674, 16.77], [5.755, 10.071, 21.891], [10.464, 2.505, 25.052], [10.265, 2.864, 22.556], [8.796, 1.368, 23.271], [6.966, 7.748, 25.055], [8.712, 5.263, 26.816], [3.377, 3.909, 22.627], [1.359, 1.58, 23.209], [3.566, 5.412, 21.472], [5.215, 2.821, 26.869], [3.461, 5.22, 24.863], [0.944, 8.852, 20.034], [0.209, 7.236, 20.919], [6.962, 5.222, 24.861], [3.464, 2.498, 25.055], [5.213, 5.262, 26.818], [3.463, 3.97, 26.446], [8.716, 2.822, 26.872], [1.712, 1.387, 25.341], [3.293, 2.282, 21.55], [5.215, 8.072, 26.869], [6.965, 3.969, 26.444], [1.714, 5.264, 26.825], [6.742, 1.245, 14.84], [3.905, 7.726, 17.591], [10.009, 1.699, 17.82], [8.694, 6.624, 18.92], [1.647, 5.992, 17.509], [9.856, 4.723, 20.98], [5.356, 0.85, 16.311], [6.572, 3.59, 14.625], [2.082, 7.867, 15.488], [1.796, 3.099, 18.473], [4.955, 5.919, 12.845], [5.582, 3.575, 12.252], [2.905, 7.991, 20.237], [7.601, 6.011, 20.915], [0.31, 10.09, 15.34], [4.906, 3.32, 18.548], [0.274, 3.218, 17.735], [6.545, 6.883, 13.196], [7.526, 7.324, 16.954], [5.251, 1.099, 12.631], [3.208, 8.189, 13.45], [7.636, 1.894, 11.95], [2.824, 6.778, 16.587], [4.91, 0.051, 20.157], [0.471, 3.607, 16.103], [9.73, 4.428, 18.496], [9.263, 10.213, 11.879], [5.058, 10.04, 14.825], [10.183, 9.034, 16.484], [8.159, 0.752, 18.856], [3.447, 1.741, 19.288], [6.116, 4.482, 18.405], [7.197, 1.058, 21.21], [7.534, 4.058, 19.418], [10.128, 6.403, 13.716], [8.341, 3.828, 22.835]]}, "structure_after_r2SCAN": {"cell_angstrom": [10.5, 10.5, 32.0], "elements": "Si O Si Si Si O O O O Si O O Si O O O O O Si O O Si O O Si Si O Si O Si O O O O Si O O Si O Si O O O Si Si O Si Si Si O Si O O O Si O O O O O O O O Si O O O O O Si O O O Hf Hf Hf Hf Hf Hf O Hf O Hf O O O O O Hf Hf O O O O Hf O O O Hf O O O O O Hf O O O O Hf Hf Hf Hf O O O O O O O O Hf O Hf O O O Hf O O O O Hf O O O O Hf O Hf O O Hf O O O O O O O Tc Na O O O O O O O O Tc Tc Na O Na O Tc O O O O O Tc Na Na Tc O O Na O", "tags": "111101100011101111100011001001100010010001111001001111000110010000110111121221211111212122211222211112121211212212112211112112211122112222221222111111111111111111111111111111111111", "positions_angstrom": [[8.082, 9.059, 11.882], [6.942, 9.757, 12.812], [4.921, 8.515, 10.379], [2.388, 7.406, 9.433], [8.864, 7.868, 6.286], [5.635, 7.906, 11.714], [1.542, 6.378, 10.319], [5.533, 2.681, 6.623], [7.373, 4.471, 5.983], [2.384, 2.802, 8.839], [6.274, 7.462, 14.674], [9.194, 4.0, 10.208], [4.63, 4.791, 11.688], [10.433, 10.126, 8.514], [5.039, 10.124, 10.35], [8.772, 1.197, 9.727], [8.022, 8.635, 10.308], [3.223, 1.632, 9.617], [7.453, 7.589, 9.19], [9.747, 3.645, 5.335], [7.304, 3.575, 8.428], [9.928, 2.061, 5.715], [7.389, 5.383, 13.361], [0.788, 8.631, 17.81], [4.35, 5.27, 8.743], [6.373, 3.944, 7.134], [8.245, 7.627, 12.651], [0.784, 9.171, 7.502], [3.167, 4.187, 8.624], [1.758, 5.698, 11.807], [0.528, 4.618, 11.941], [6.188, 0.344, 5.605], [8.029, 0.079, 7.45], [1.421, 7.861, 8.188], [0.054, 3.489, 10.902], [2.064, 2.247, 7.376], [4.922, 0.519, 7.957], [6.033, 2.137, 11.676], [10.311, 8.581, 6.365], [8.949, 4.845, 6.116], [3.718, 6.763, 8.823], [9.634, 7.401, 15.735], [3.251, 8.442, 10.379], [8.443, 4.638, 8.962], [4.684, 0.931, 9.494], [1.906, 10.106, 6.819], [2.13, 1.106, 6.242], [8.959, 1.221, 11.338], [5.07, 1.144, 6.457], [5.334, 5.141, 7.475], [5.914, 0.148, 13.663], [5.868, 7.936, 9.155], [5.702, 2.037, 10.102], [7.773, 6.022, 9.515], [7.746, 10.481, 5.844], [3.649, 1.097, 5.659], [9.071, 6.394, 5.611], [5.125, 5.084, 10.173], [3.038, 4.651, 11.683], [9.815, 1.931, 7.344], [0.899, 1.515, 5.244], [6.493, 0.957, 17.368], [9.45, 4.824, 7.673], [9.256, 0.728, 8.283], [8.181, 7.773, 7.771], [7.981, 8.925, 5.405], [1.752, 6.734, 12.962], [10.212, 2.143, 11.735], [8.751, 1.072, 5.127], [8.899, 5.29, 19.756], [9.006, 9.799, 16.789], [1.092, 3.121, 9.73], [5.477, 5.691, 19.056], [6.943, 9.293, 26.299], [9.25, 10.504, 21.642], [8.693, 6.709, 25.2], [5.191, 1.457, 25.198], [3.633, 7.351, 21.993], [5.191, 6.706, 25.201], [3.778, 9.511, 22.228], [6.972, 5.547, 22.639], [9.316, 9.49, 19.784], [6.907, 2.364, 22.553], [3.786, 5.122, 15.798], [1.69, 0.088, 26.668], [0.615, 9.76, 21.819], [10.446, 5.3, 24.721], [4.302, 1.999, 16.105], [10.442, 9.296, 26.3], [1.691, 6.707, 25.204], [10.439, 10.549, 24.716], [2.022, 0.074, 19.902], [1.864, 6.966, 23.008], [3.44, 10.544, 24.714], [10.442, 4.043, 26.302], [6.943, 2.57, 24.91], [1.69, 2.894, 26.725], [5.367, 1.165, 23.04], [0.128, 6.101, 22.387], [5.61, 3.944, 22.446], [8.752, 6.546, 23.112], [8.693, 8.144, 26.727], [9.978, 1.737, 20.863], [5.191, 0.086, 26.67], [7.789, 8.014, 20.0], [10.443, 7.826, 24.91], [6.611, 8.448, 18.484], [5.531, 8.078, 20.794], [8.69, 0.086, 26.674], [2.416, 0.492, 21.806], [8.693, 1.458, 25.199], [3.442, 9.293, 26.298], [4.661, 8.702, 19.098], [1.692, 8.147, 26.728], [5.302, 6.71, 23.06], [4.309, 10.012, 17.209], [6.944, 10.543, 24.714], [3.441, 7.819, 24.912], [1.284, 4.28, 22.58], [7.637, 9.177, 21.757], [6.582, 4.665, 16.767], [5.744, 10.112, 21.669], [10.441, 2.577, 24.907], [10.23, 2.921, 22.395], [8.774, 1.412, 23.117], [6.943, 7.82, 24.911], [8.689, 5.335, 26.671], [3.344, 3.935, 22.492], [1.331, 1.629, 23.068], [3.527, 5.453, 21.359], [5.192, 2.894, 26.724], [3.438, 5.292, 24.718], [0.943, 8.857, 19.958], [0.071, 7.289, 20.841], [6.939, 5.294, 24.716], [3.441, 2.57, 24.91], [5.19, 5.335, 26.674], [3.44, 4.042, 26.301], [8.693, 2.894, 26.727], [1.689, 1.459, 25.196], [3.256, 2.325, 21.371], [5.192, 8.145, 26.724], [6.942, 4.041, 26.299], [1.692, 5.336, 26.681], [6.614, 1.028, 14.839], [4.122, 7.356, 17.438], [9.536, 2.128, 17.125], [8.78, 6.596, 18.766], [2.033, 5.56, 17.867], [9.9, 4.733, 20.935], [5.26, 0.621, 16.268], [5.656, 3.762, 14.768], [1.978, 7.236, 15.672], [1.657, 2.685, 17.76], [4.94, 5.885, 12.848], [5.515, 3.558, 12.247], [2.903, 7.987, 20.076], [7.667, 6.04, 20.777], [0.717, 9.649, 15.146], [5.15, 3.044, 18.55], [0.169, 3.383, 17.284], [6.54, 6.847, 13.143], [7.526, 7.117, 16.843], [5.176, 1.105, 12.582], [2.633, 8.526, 13.876], [7.607, 1.896, 11.938], [2.959, 6.314, 16.71], [4.917, -0.024, 19.894], [0.326, 4.242, 15.801], [10.03, 4.467, 18.516], [9.223, 10.218, 11.897], [4.829, 9.922, 14.65], [10.326, 8.854, 16.355], [8.368, 1.029, 18.824], [3.329, 1.747, 19.099], [6.208, 4.338, 18.41], [7.159, 1.114, 21.045], [7.73, 4.021, 19.304], [10.554, 5.929, 14.2], [8.292, 3.862, 22.679]]}, "run_times": ["melt and quench of 2 cells with the learned potential PET-MAD, 64 runs (180 atoms): 3,535 to 6,091 s each on 4 vCPUs (AMD EPYC).", "r²SCAN relaxation, 128 runs (180 atoms): 208 to 1,401 s each on 16 vCPUs (AMD EPYC, Intel Xeon).", "HSE06 single point (180 atoms): 2,008 s on 16 vCPUs (AMD EPYC)."]}